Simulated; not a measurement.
{"series": "Knocking atoms off bare Mo(110), then modified (added N: 3 in the cell, or 3.6 per nm²), along the normal", "what_changes": "the kicked atoms", "about": "These values are gathered from the members' own records, and the series may have further members that aren't given here. A pair of members is compared in the methods that have both. The methods disagree on it if two put it in opposite orders, each by more than any stated margin, and it's otherwise too close to tell if one is within that margin. Signs are counted likewise. A percentage is null where the mean size is within the margin. Agreement between methods doesn't show that they're right.", "quantities": [{"quantity": "the least kick that takes it off, in eV", "methods_and_checks": ["Molecular dynamics in r²SCAN in VASP, on few k-points, with each threshold found to within 3%. Where surfaces are compared, each has one site, chosen for its few bonds to the host, and beside a foreign atom if any is. It needn't be the easiest site. A group's atoms all get the same velocity, and the threshold for a recoil of just one of them could be quite different. A sample was searched again in other functionals. Three thresholds in r²SCAN were checked against electron-beam damage. A threshold's largest part is the energy to free an atom, which was checked by 24 elements' cohesive energies, without zero-point or spin–orbit terms. In r²SCAN those are a mean of 0.36 eV (6%) off, and the differences between elements 0.51 eV (25%), of which 94% have the right sign. The three thresholds meet the marks that were set beforehand, but those differences miss theirs, of 20%, so a comparison between elemental solids is rough."], "members": [{"member": "Mo from atom 49, with 11 bonds to Mo and N", "note": "It probably has to squeeze past another atom.", "r²SCAN": 11.2}, {"member": "MoN from atom 49, with 12 bonds to Mo", "note": "Mo leaves. After a weaker kick it comes back while moving fast sideways, and might then bounce off. Its own record lists doubts.", "r²SCAN": 10.6}, {"member": "N from atom 60, with 3 bonds to Mo", "r²SCAN": 7.11}]}, {"quantity": "the frozen removal energy, in eV", "methods_and_checks": ["In VASP, on few k-points. The energy to take the kicked atoms far away with every atom frozen, theirs and the slab's, as single points on the r²SCAN structure. The slab and the free atoms are each neutral, and each the lowest that a few starting spins led to. The other methods start from r²SCAN's electronic states, and only rVV10 has long-range dispersion. Nothing relaxes, so it's more than a desorption energy. It can't be measured."], "members": [{"member": "Mo from atom 49, with 11 bonds to Mo and N", "r²SCAN": 8.75, "r²SCAN+rVV10": 9.15, "PBEsol": 10.38, "RPBE": 8.31}, {"member": "MoN from atom 49, with 12 bonds to Mo", "note": "Its own record lists doubts.", "r²SCAN": 10.87, "r²SCAN+rVV10": 11.36, "PBEsol": 12.05, "RPBE": 9.68}, {"member": "N from atom 60, with 3 bonds to Mo", "r²SCAN": 6.92, "r²SCAN+rVV10": 7.03, "PBEsol": 7.67, "RPBE": 6.67}], "agreement": {"margin": 0.1, "all methods": {"on_each_member's_sign": {"agree": 3, "disagree": 0}, "on_each_pair's_order": {"agree": 3, "disagree": 0}}, "r²SCAN+rVV10 against r²SCAN": {"on_each_member's_sign": {"agree": 3, "disagree": 0}, "on_each_pair's_order": {"agree": 3, "disagree": 0}, "mean_difference": 0.333, "mean_absolute_difference_as_percent_of_the_mean_size": 3.8, "mean_absolute_difference_in_changes_between_members_as_percent_of_their_mean_size": 9.6}, "PBEsol against r²SCAN": {"on_each_member's_sign": {"agree": 3, "disagree": 0}, "on_each_pair's_order": {"agree": 3, "disagree": 0}, "mean_difference": 1.19, "mean_absolute_difference_as_percent_of_the_mean_size": 13.4, "mean_absolute_difference_in_changes_between_members_as_percent_of_their_mean_size": 22.3}, "RPBE against r²SCAN": {"on_each_member's_sign": {"agree": 3, "disagree": 0}, "on_each_pair's_order": {"agree": 3, "disagree": 0}, "mean_difference": -0.627, "mean_absolute_difference_as_percent_of_the_mean_size": 7.1, "mean_absolute_difference_in_changes_between_members_as_percent_of_their_mean_size": 23.8}}}]}